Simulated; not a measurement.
{"fragment": "Cu(CH3NC(CH3)NCH2)", "formula": "CuC4H8N2", "face": "Cu(111)", "about": "Part of a network of reactions for the thermal atomic layer deposition of Cu on itself. The slab was cut from the crystal at rev-vdW-DF2's lattice (a = 3.608 Å), and is 6.2 Å thick, with its lowest 50% of atoms held. In rev-vdW-DF2's tests of this slab with Cl, CO and an adatom, a finer k-mesh than the energies' moved an energy of adsorption by up to 0.02 eV (1.4%), a wider cell (where the site was the same) by 0.03 eV (2.2%), and more held layers by 0.04 eV (3.0%), where the percentages are of those energies' mean size.", "method": "Plane-wave PAW DFT. rev-vdW-DF2 made the structures and vibrations, from starts that learned potentials proposed, and r²SCAN+rVV10, optB88-vdW and RPBE are single points on those structures. optB88-vdW is close kin to rev-vdW-DF2, so their agreement shows little, and RPBE has no dispersion, so it binds large fragments too weakly. A star marks what is adsorbed. Each fragment is alone in its cell on a clean face, where a film that grows is crowded and rough. Energies are electronic, with no zero-point energy unless they say so. The slab is Cu64, with its lowest 32 atoms held, in a cell of 0.90 nm² by 25 Å, with a dipole correction. Its k-mesh is 2×2 shifted for structures and 4×4 shifted for energies, which are extrapolated from a Gaussian smearing of 0.2 eV. Each energy had a search for lower electronic states. rev-vdW-DF2's also tested for a magnet, and the other methods have spin only where it found one. Free molecules and solids were relaxed in rev-vdW-DF2 too, in cells and meshes of their own, and each method has one cutoff for them and the slab. Atoms count as bonded within 1.22 times the sum of their covalent radii plus 0.1 Å, and hollows of different stacking aren't told apart. Wavenumbers are with the slab held still, so by the reduced mass the stretch of a bond to one of its atoms is too low, by up to about half where that atom is much the lighter.", "search": "The learned potential PET-MAD relaxed 112 starts, which were made by docking it at random sites. It then tried 96 changes to the lowest. Another learned potential relaxed 144 more starts. DFT relaxed 5 of the proposed structures.", "known_errors": ["Against 9 binding energies of H, O and small molecules on Ru, Rh and Ir, derived from measurements, the mean absolute error was 0.33 eV (29% of the mean size) in rev-vdW-DF2, 0.49 (43%) in r²SCAN+rVV10, 0.33 (29%) in optB88-vdW and 0.29 (25%) in RPBE. In rev-vdW-DF2, all of them were too strong. RPBE's error is mostly that of NH₃ and two alkanes, which it binds too weakly or not at all. In rev-vdW-DF2, 7 differences between them of over 0.2 eV (0.61 on average) were 25% off, and 100% had the right sign. So rev-vdW-DF2 missed our pass mark (0.2 eV and 25%, with differences under 50% off and 85% right in sign). Trends between faces are barely tested. No measured case had a halogen, a precursor or a large ligand, or was on Mo or a compound.", "In all 26 whole reactions that were checked against tabulated enthalpies (of metal halides, carbonyls and RuO₄), all four methods put the way from the gaseous precursor to the film too far uphill, by a mean 1.6 to 1.9 eV a molecule (47% to 57% of the mean size). Their spread doesn't show this error, and how it's shared among the steps is unknown.", "A random 75 early fragments were searched again, about three times as hard and from another seed. In rev-vdW-DF2 that found a state over 0.1 eV lower (3% of a mean formation energy) in 6 of them, by at most 0.8 eV. The larger ones among them had had about 50 to 65 starts on PET-MAD, where later ones have 112."], "formation_energy_eV": {"reaction": "Cu(solid) + 4 CH4(g) + 2 NH3(g) → Cu(CH3NC(CH3)NCH2)* + 7 H2(g)", "rev-vdW-DF2": 5.31, "r²SCAN+rVV10": 5.71, "optB88-vdW": 5.17, "RPBE": 7.07, "range": "1.90 eV, 33% of their mean size (0.54 eV without RPBE)", "signs": "agree"}, "in_rev-vdW-DF2": {"bonded": "Cu to 3 Cu; C to 2 Cu; N to 1 Cu", "bonds_to_the_slab_Å": {"Cu1–Cu(s)": [2.36, 2.38, 2.47], "C2–Cu(s)": [2.16, 2.22], "N5–Cu(s)": [1.94]}, "own_bonds_Å": {"C2–N5": 1.44, "N5–C6": 1.34, "C6–C7": 1.51, "Cu1–N11": 1.89, "C6–N11": 1.33, "N11–C12": 1.46}, "bader_charge_e": -0.39, "bader_charges_e": {"Cu1": 0.28, "C2": 0.07, "N5": -1.13, "C6": 1.04, "C7": 0.01, "N11": -1.11, "C12": 0.35}, "work_function_eV": {"clean": 5.02, "with_it": 3.78}, "d_band_centre_of_the_bonded_atoms_when_clean_eV": -2.44, "largest_move_of_a_slab_atom_Å": 0.2, "wavenumbers_cm-1": "26 69 80 92 98 122 143 148 166 218 238 256 304 367 381 438 532 552 645 815 957 995 1003 1049 1074 1109 1125 1149 1344 1360 1383 1390 1421 1436 1443 1453 1482 2797 2864 2894 2938 2950 3007 3014 3059", "poses_and_their_eV_above_it_on_the_structures_mesh": [["Cu to 3 Cu; C to 2 Cu; N to 1 Cu", 0.0], ["Cu to 3 Cu", 0.04], ["Cu to 3 Cu; C to 1 Cu; N to 2 Cu", 0.06], ["Cu to 3 Cu", 0.09]], "structure_Å": "Cu1 0.00 0.00 1.83; C2 0.01 -4.53 1.83; H3 0.86 -5.06 2.31; H4 -0.92 -5.02 2.20; N5 0.01 -3.10 2.01; C6 0.13 -2.50 3.20; C7 0.22 -3.34 4.45; H8 0.03 -4.40 4.24; H9 1.23 -3.26 4.89; H10 -0.49 -2.99 5.21; N11 0.15 -1.17 3.31; C12 0.28 -0.57 4.63; H13 0.35 0.52 4.52; H14 -0.58 -0.78 5.28; H15 1.19 -0.91 5.16; Cu(s) -1.36 -0.46 -0.06; Cu(s) 1.31 -0.47 -0.07; Cu(s) -0.03 1.71 0.05; Cu(s) -1.27 -4.96 0.07; Cu(s) 1.20 -4.94 0.08; Cu(s) -0.03 -2.58 0.14"}, "run_times": ["a search for a fragment's poses with the learned potential PET-MAD (79 atoms): 835 s on 16 vCPUs (AMD EPYC).", "relaxations with a learned potential, and not DFT (79 atoms): 30 s on one shared H100.", "rev-vdW-DF2 relaxation of a slab, 6 runs (64 to 79 atoms): 33 to 1,189 s each on 16 vCPUs (AMD EPYC, Intel Xeon).", "rev-vdW-DF2 single point on a slab, with a search for lower electronic states, 4 runs (64 to 79 atoms): 22 to 563 s each on 16 vCPUs (AMD EPYC).", "r²SCAN+rVV10 single point on a slab, with a search for lower electronic states, 2 runs (64 to 79 atoms): 210 to 294 s each on 16 vCPUs (AMD EPYC).", "optB88-vdW single point on a slab, with a search for lower electronic states, 2 runs (64 to 79 atoms): 73 to 79 s each on 16 vCPUs (AMD EPYC, Intel Xeon).", "RPBE single point on a slab, with a search for lower electronic states, 2 runs (64 to 79 atoms): 50 to 132 s each on 16 vCPUs (AMD EPYC).", "rev-vdW-DF2 force constants of an adsorbate by finite differences in the DFT code, 3 runs (79 atoms): 398 to 941 s each on 16 vCPUs (AMD EPYC, Intel Xeon)."]}